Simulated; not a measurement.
{"formula": "RbCaAlTe3", "space_group": "Cmcm", "property": "relaxed structure and formation energy", "method": {"name": "r²SCAN+rVV10", "program": "dft"}, "notes": ["A learned potential took the relaxation's first steps, and DFT finished it. No distortion of lower symmetry was looked for, except any that an order of spins or orbitals brings, so the crystal may be unstable against one.", "The values with spin–orbit coupling rest on a further run, with no atom moved. All the others leave it out.", "The hull is built from a list of measured and predicted phases of these elements, in the same method. Most of those were relaxed by a learned potential and then loosely by DFT, which in a few left the potential's cell as it was.", "A label such as Te1 counts that element's sites, in the structure's order.", "The formation energy is relative to bcc Rb, fcc Ca, fcc Al and trigonal Te.", "Our list of phases has no other structure of this formula, so none was compared.", "The gap in r²SCAN+rVV10 is typically 20 to 30% too narrow, by our tests.", "With spin–orbit coupling a gap in r²SCAN+rVV10 is usually too narrow, so it needn't be nearer the real one than the gap without."], "structure": {"cell": {"a": 4.391, "b": 16.089, "c": 12.057}, "sites": [["Rb", "4c", 0, 0.2575, 0.25], ["Ca", "4a", 0, 0, 0], ["Al", "4c", 0, 0.5457, 0.25], ["Te", "4c", 0, 0.9416, 0.25], ["Te", "8f", 0, 0.3689, 0.5693]], "relaxed_in": "r²SCAN+rVV10", "before_relaxation": {"source": "a calculated one from the Open Quantum Materials Database", "space_group": "Cmcm", "cell": {"a": 4.429, "b": 16.722, "c": 12.293}, "sites": [["Rb", "4c", 0, 0.2493, 0.25], ["Ca", "4a", 0, 0, 0], ["Al", "4c", 0, 0.5391, 0.25], ["Te", "4c", 0, 0.9386, 0.25], ["Te", "8f", 0, 0.376, 0.5729]]}}, "values": {"formation_energy_eV_per_atom": -1.255, "energy_above_hull_meV_per_atom": 32, "cohesive_energy_eV_per_atom": 3.64, "band_gap_eV": 1.62, "gap_is_direct": true, "least_direct_gap_eV": 1.62, "density_g_per_cm3": 4.17, "volume_Å3_per_atom": 35.49, "magnetic_order": "none", "formation_energy_with_spin_orbit_eV_per_atom": -1.247, "band_gap_with_spin_orbit_eV": 1.49, "least_direct_gap_with_spin_orbit_eV": 1.49, "dimensions_of_bonding": 3, "is_polar": false, "nearest_neighbours_Å": {"Al–Te": 2.58, "Ca–Te": 3.16, "Rb–Te": 3.69}, "neighbours": {"Rb": "8 Te (2 at 3.69, 4 at 3.70 and 2 at 4.25 Å) and 2 Al at 4.05 Å [1 more Te at 5.08 Å]", "Ca": "6 Te at 3.16 Å [CaTe₆ octahedron, angles 87 to 93°]", "Al": "4 Te (2 at 2.58 and 2 at 2.76 Å) [AlTe₄ tetrahedron, angles 105 to 116°]", "Te1": "2 Al at 2.76 Å (105° apart), 2 Ca at 3.16 Å and 2 Rb at 3.69 Å", "Te2": "1 Al at 2.58 Å, 2 Ca at 3.16 Å and 3 Rb (2 at 3.70 and 1 at 4.25 Å)"}, "shortest_distances_of_other_pairs_Å": {"Ca–Al": 3.8}, "lowest_mixture_of_other_formulas": [{"formula": "RbAlTe2", "space_group": "C2/c", "share_of_atoms": 0.667, "formation_energy_eV_per_atom": -0.967, "structure_is_from": "Alexandria"}, {"formula": "CaTe", "space_group": "Fm-3m", "share_of_atoms": 0.333, "formation_energy_eV_per_atom": -1.927, "structure_is_from": "the Materials Project"}], "energy_above_that_mixture_meV_per_atom": 32}, "notes_on_the_results": {"notes": ["Through its 6 Te, Ca shares edges with 2 Ca and 4 Al, and corners with 2 Ca (Ca–Te–Ca 145°). Through its 4 Te, Al shares edges with 4 Ca, and corners with 2 Al (Al–Te–Al 105°). That count leaves out Rb.", "No moments survive from a start with parallel spins.", "The band gap is direct, at Γ."], "on_the_method": {"known_error": "On compounds with a large volume per atom in our tests, it missed measured formation enthalpies by 0.06 eV per atom and volumes by 1.7% on average. Its competing phases and elements may have used any of our builds. Put on one zero, their energies agreed within 0.13 meV per atom in nine of ten, but about one magnetic run in fifty ended in another state."}}, "run_times": {"relaxation_and_ground_state": ["The learned potential PET-MAD, first guess at the structure, which DFT may not use (12 atoms): 12 s on 4 vCPUs (AMD EPYC).", "r²SCAN+rVV10 single point, 2 runs (12 atoms): 12 s (20 k-points) and 27 s (24 k-points, spin-polarised) on 4 vCPUs (Intel Xeon).", "r²SCAN+rVV10 relaxation (12 atoms, 24 k-points, 7 steps): 37 s on 4 vCPUs (Intel Xeon).", "r²SCAN+rVV10 relaxation (12 atoms, 120 k-points, 2 steps): 5 s on 16 vCPUs (AMD EPYC).", "r²SCAN+rVV10 single point with band energies (12 atoms, 24 k-points, bands at 49 k-points): 6 s on 16 vCPUs (AMD EPYC).", "r²SCAN+rVV10 single point with band energies (12 atoms, 24 k-points, bands at 4 k-points): 19 s on 4 vCPUs (Intel Xeon).", "r²SCAN+rVV10+SOC single point with band energies, 2 runs (12 atoms, 20 k-points): 16 s (with a search for the band edges over many further k-points) and 17 s (bands at 7 k-points) on 16 vCPUs (Intel Xeon).", "Together these used 19 vCPU-minutes."]}}